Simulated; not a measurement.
{"formula": "LaYAu2Ga2", "space_group": "P-3m1", "property": "orbital make-up of the electronic states", "method": {"name": "r²SCAN, with Löwdin's projections of the states", "program": "our DFT code", "known_error": "In our tests on 61 crystals, our DFT code and VASP agreed within 0.05 eV on a centre and 1 point on a share nine times in ten, but another choice of orbitals often changes a share by 10 to 60% of itself, and typically moves a centre by 0.1 eV, or by 0.3 for an early metal's d and 0.7 for a metal's p."}, "notes": ["Our DFT code projects the states on free atoms' orbitals, made orthogonal by Löwdin's method, and our own script averages over energy, so counts and shares are approximate.", "A shell's centre is the mean energy of the middle 80% of its filled states, over all its element's atoms, and its marks are the means around their 10% and 90% points. Its count includes its share of the bonds, so a formally empty shell has one too.", "Energies are from the Fermi level, and states are counted down to −12 eV, or −17 for La 5d, Y 4d, Ga 4s and Ga 4p. A shell may have gaps between its marks, so its centre is a mean and needn't be a level. Weight in a distant band can pull a mark far out, and the centre too.", "Densities of states are of both spins, and are converged to about 5%, except beside narrow peaks and in dips. Those at the Fermi level are averaged over about 0.1 eV, so beside a steep edge they take in its tail.", "The rest of the states lies in shells that aren't named, such as most elements' outer s, or in no orbital, as between the atoms. Most metals' empty p shells aren't projected on, so their neighbours' counts and shares take in part of that weight.", "The d shells of La and Y are wide enough to take in part of the neighbours' states, so their weight in the filled states and at the Fermi level can be too high.", "The f shell of La is empty in the free atom, so its count is mixed in from other states, and its weight in the filled states and at the Fermi level depends much on the projection.", "These states are calculated without spin–orbit coupling, which would split Au 5d."], "structure": {"cell": {"a": 4.54, "c": 7.491}, "sites": [["La", "1a", 0, 0, 0], ["Y", "1b", 0, 0, 0.5], ["Au", "2d", "1/3", "2/3", 0.2827], ["Ga", "2d", "1/3", "2/3", 0.7175]], "relaxed_in": "r²SCAN", "starting_structure": "a calculated one from the Alexandria database"}, "values": {"filled_shells": {"La 5d": {"electrons_per_atom": 2.0, "centre_eV": -2.32, "lower_mark_eV": -6.4, "upper_mark_eV": -0.2}, "La 4f": {"electrons_per_atom": 0.2, "centre_eV": -1.61, "lower_mark_eV": -5.1, "upper_mark_eV": -0.2}, "Y 4d": {"electrons_per_atom": 2.1, "centre_eV": -2.8, "lower_mark_eV": -6.9, "upper_mark_eV": -0.3}, "Au 5d": {"electrons_per_atom": 9.5, "centre_eV": -5.03, "lower_mark_eV": -5.9, "upper_mark_eV": -4.1}, "Ga 4s": {"electrons_per_atom": 1.3, "centre_eV": -6.45, "lower_mark_eV": -8.2, "upper_mark_eV": -2.5}, "Ga 4p": {"electrons_per_atom": 2.5, "centre_eV": -2.26, "lower_mark_eV": -5.6, "upper_mark_eV": -0.3}}, "states_at_the_fermi_level_per_eV_per_atom": 0.44, "mean_states_per_eV_per_atom_in_ranges_from_the_fermi_level": {"−1.5 to 0 eV": 0.62, "−0.3 to 0 eV": 0.64, "0 to 0.3 eV": 0.35, "0 to 1.5 eV": 0.52}, "shares_at_the_fermi_level_percent": {"Ga 4p": 35, "La 5d": 28, "Y 4d": 18, "Au 5d": 7, "La 4f": 3, "Ga 4s": 1, "the rest": 7}, "states_at_the_fermi_level_per_eV_per_atom_of_its_element": {"La 5d": 0.75, "La 4f": 0.077, "Y 4d": 0.47, "Au 5d": 0.097, "Ga 4s": 0.014, "Ga 4p": 0.46}}, "ground_state": {"method": "r²SCAN", "program": "our DFT code", "energy_above_hull_meV_per_atom": 26, "magnetic_order": "none"}, "notes_on_the_results": {"notes": ["Within 1.5 eV of the Fermi level the density of states, per eV and atom and averaged over about 0.1 eV, is highest (0.76) at −0.40 eV. It stays above half of that from −1.58 to +0.08 eV, which reaches beyond those 1.5 eV. Within 1.5 eV of the Fermi level it is lowest (0.34) at +0.20 eV."]}, "run_times": {"this_property": ["Our DFT code, r²SCAN single point with density of states (6 atoms, 405 k-points, 2,601-point k-mesh for the density of states): 15 s on 16 vCPUs (AMD EPYC)."]}}